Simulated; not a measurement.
{"material": "GaSb/Hg₀.₃₁₂₅Zn₀.₆₈₇₅Se₀.₅Te₀.₅ on GaSb(110)", "family": "junctions between semiconductors of different families", "design": {"substrate": "GaSb", "face": "110", "first": "GaSb", "second": "Hg0.3125Zn0.6875Se0.5Te0.5"}, "junction": "GaSb/Hg₀.₃₁₂₅Zn₀.₆₈₇₅Se₀.₅Te₀.₅ on GaSb(110)", "substrate": "GaSb", "face": "110", "method": "VASP. Each layer is strained to the substrate's lattice and relaxed in r²SCAN+rVV10. Its band edges are HSE06's, plus the shift that spin–orbit coupling gives the valence edge in r²SCAN. A superlattice of the two, relaxed in r²SCAN, lines them up. An alloy's conduction edge is the centre of its lowest unfolded valley. Its valence edge comes from the centre of its cell's three top levels, split again by the standard three-band formula, with its parents' calculated splitting under this strain and the cell's own strength of spin–orbit coupling.", "check_against_measurements": {"summary": "Against 14 measured junctions between families, the barrier for holes missed by 0.38 eV on average and by up to 0.75. Ten have germanium or its tin alloy as one side, six of them from one laboratory, and all ten steps came out too large in size. Only two join a III–V to a II–VI, and both came out about 0.2 eV too small. The other two, with silicon and copper chloride, came out 0.6 eV too small, and silicon-rich layers were left out of these rules after that was seen. Ten were measured on (001), where the offset depends on the interface's make-up, and all were calculated on (110). Barriers for electrons missed by 0.34 on average, their changes were no better than predicting none, and the gaps weren't scored.", "properties": {"barrier for holes": {"bar": "missed, with values 0.38 eV off on average against a bar of 0.34, though its error in a change is 0.17 where predicting no change has 0.49", "least_change_taken_as_resolved": "0.65 eV"}}, "failed": {"barrier for electrons": "an error in a change of 0.34 eV, against a bar of 0.17 and 0.33 for predicting no change"}}, "limits": "The atoms are at rest and the interfaces abrupt. Each layer is taken as coherent and uniform, whether or not it could be grown so. This method's gaps are mostly too small, by up to about 0.3 eV in cubic III–V compounds, 0.5 in cubic II–VI ones and 0.9 in ZnO, so it can close a narrow gap that is really open. Real interfaces between families mix and dope each other, which is left out. Against the centre of the top levels in cells of 256 atoms, in r²SCAN without spin–orbit coupling, an alloy's valence edge was mostly within 0.04 eV, but up to 0.12 too low in alloys of very unlike anions, whose highest, partly localised level lay up to 0.18 above it. The small cell also mixes the valleys, so the conduction edge can lie 0.3 eV above the cell's lowest level, and is then uncertain by about 0.1.", "definition": "A barrier is the step in energy that a carrier meets in passing from the first layer into the second, as the mean of the superlattice's two interfaces. For electrons it is the second layer's conduction edge less the first's, and for holes the first layer's valence edge less the second's.", "barriers_eV": {"HSE06": {"electrons": -0.398, "holes": 0.684}, "HSE06 with spin–orbit coupling": {"electrons": -0.398, "holes": 0.757}}, "alignment_as_calculated": "of type II, with electrons in the second layer and holes in the first, whose edges lie 0.20 eV apart (within the method's error of touching), though its smaller barrier is near enough to zero for the method's error to change the type", "first_layer": {"material": "GaSb", "cell": "four atoms", "unstrained_a_by_Vegards_law_A": 6.109, "mean_strain_in_plane_percent": 0.0, "strain_along_growth_axis_percent": 0.0, "mean_tensile_stress_in_plane_GPa": -0.1, "mean_bond_lengths_A": {"Ga–Sb": 2.645}, "band_gap_eV": {"HSE06": 0.815, "HSE06 with spin–orbit coupling": 0.593}, "HSE06_valleys_above_conduction_edge_eV": {"Γ": [-0.0], "L": [0.19, 0.19, 0.19, 0.19], "Δ": [0.55, 0.55, 0.55], "X": [0.6, 0.6, 0.6]}, "r2SCAN_splitting_of_top_two_valence_bands_eV": 0.0, "structure_before_relaxing": {"cell_A": [[4.32, 0.0, 0.0], [0.0, 6.109, 0.0], [0.0, 0.0, 4.32]], "symbols": ["Ga", "Sb", "Ga", "Sb"], "positions_A": [[0.0, 0.0, 1.08], [0.0, 1.527, 3.24], [2.16, 3.054, 3.24], [2.16, 4.582, 1.08]]}, "structure_after_relaxing": {"cell_A": [[4.32, 0.0, 0.0], [0.0, 6.109, 0.0], [0.0, 0.0, 4.32]], "symbols": ["Ga", "Sb", "Ga", "Sb"], "positions_A": [[0.0, 0.0, 1.08], [0.0, 1.527, 3.24], [2.16, 3.054, 3.24], [2.16, 4.582, 1.08]]}}, "second_layer": {"material": "Hg0.3125Zn0.6875Se0.5Te0.5", "cell": "one special quasirandom structure of 32 atoms", "unstrained_a_by_Vegards_law_A": 6.018, "mean_strain_in_plane_percent": 1.51, "strain_along_growth_axis_percent": -1.19, "mean_tensile_stress_in_plane_GPa": 1.6, "mean_bond_lengths_A": {"Hg–Se": 2.691, "Hg–Te": 2.794, "Zn–Se": 2.498, "Zn–Te": 2.653}, "band_gap_eV": {"HSE06": 1.101, "HSE06 with spin–orbit coupling": 0.952}, "HSE06_valleys_above_conduction_edge_eV": {"Γ": [0.0], "L": [1.1, 1.09, 1.2, 1.23], "X": [1.92, 1.92, 1.88], "Δ": [1.95, 1.95, 1.92]}, "splitting_of_top_two_valence_bands_from_its_parents_under_this_strain_eV": 0.103, "small_cells_own_highest_level_above_the_valence_edge_eV": 0.05, "structure_before_relaxing": {"cell_A": [[8.639, 0.0, 0.0], [0.0, 12.218, 0.0], [0.0, 0.0, 8.434]], "symbols": ["Hg", "Te", "Hg", "Se", "Zn", "Te", "Hg", "Se", "Zn", "Te", "Zn", "Te", "Zn", "Se", "Zn", "Se", "Zn", "Te", "Zn", "Te", "Zn", "Se", "Hg", "Se", "Hg", "Se", "Zn", "Te", "Zn", "Se", "Zn", "Te"], "positions_A": [[0.0, 0.0, 1.054], [0.0, 1.527, 3.163], [2.16, 3.054, 3.163], [2.16, 4.582, 1.054], [0.0, 0.0, 5.272], [0.0, 1.527, 7.38], [2.16, 3.054, 7.38], [2.16, 4.582, 5.272], [0.0, 6.109, 1.054], [0.0, 7.636, 3.163], [2.16, 9.164, 3.163], [2.16, 10.691, 1.054], [0.0, 6.109, 5.272], [0.0, 7.636, 7.38], [2.16, 9.164, 7.38], [2.16, 10.691, 5.272], [4.32, 0.0, 1.054], [4.32, 1.527, 3.163], [6.48, 3.054, 3.163], [6.48, 4.582, 1.054], [4.32, 0.0, 5.272], [4.32, 1.527, 7.38], [6.48, 3.054, 7.38], [6.48, 4.582, 5.272], [4.32, 6.109, 1.054], [4.32, 7.636, 3.163], [6.48, 9.164, 3.163], [6.48, 10.691, 1.054], [4.32, 6.109, 5.272], [4.32, 7.636, 7.38], [6.48, 9.164, 7.38], [6.48, 10.691, 5.272]]}, "structure_after_relaxing": {"cell_A": [[8.639, 0.0, 0.0], [0.0, 12.218, 0.0], [0.0, 0.0, 8.41]], "symbols": ["Hg", "Te", "Hg", "Se", "Zn", "Te", "Hg", "Se", "Zn", "Te", "Zn", "Te", "Zn", "Se", "Zn", "Se", "Zn", "Te", "Zn", "Te", "Zn", "Se", "Hg", "Se", "Hg", "Se", "Zn", "Te", "Zn", "Se", "Zn", "Te"], "positions_A": [[-0.039, -0.176, 1.146], [-0.087, 1.581, 3.313], [2.174, 3.217, 3.176], [2.082, 4.801, 1.009], [0.135, -0.215, 5.226], [0.046, 1.414, 7.258], [2.203, 3.168, 7.304], [2.19, 4.909, 5.275], [0.091, 6.228, 0.945], [0.019, 7.671, 3.173], [2.271, 9.119, 3.298], [2.292, 10.506, 1.043], [-0.021, 6.119, 5.321], [0.014, 7.64, 7.305], [2.159, 9.051, 7.227], [2.2, 10.625, 5.27], [4.31, 0.004, 0.95], [4.392, 1.495, 3.172], [6.447, 3.19, 3.316], [6.586, 4.648, 1.11], [4.234, -0.096, 5.328], [4.25, 1.373, 7.317], [6.391, 3.0, 7.248], [6.437, 4.787, 5.205], [4.315, 6.271, 1.042], [4.298, 7.705, 3.322], [6.365, 9.046, 3.215], [6.308, 10.477, 1.021], [4.338, 6.179, 5.263], [4.305, 7.716, 7.187], [6.485, 8.952, 7.29], [6.481, 10.648, 5.28]]}}, "superlattice_before_relaxing": {"cell_A": [[8.639, 0.0, 0.0], [0.0, 12.218, 0.0], [0.0, 0.0, 34.098]], "symbols": ["Ga", "Sb", "Ga", "Sb", "Ga", "Sb", "Ga", "Sb", "Ga", "Sb", "Ga", "Sb", "Ga", "Sb", "Ga", "Sb", "Ga", "Sb", "Ga", "Sb", "Ga", "Sb", "Ga", "Sb", "Ga", "Sb", "Ga", "Sb", "Ga", "Sb", "Ga", "Sb", "Ga", "Sb", "Ga", "Sb", "Ga", "Sb", "Ga", "Sb", "Ga", "Sb", "Ga", "Sb", "Ga", "Sb", "Ga", "Sb", "Ga", "Sb", "Ga", "Sb", "Ga", "Sb", "Ga", "Sb", "Ga", "Sb", "Ga", "Sb", "Ga", "Sb", "Ga", "Sb", "Hg", "Te", "Hg", "Se", "Zn", "Te", "Hg", "Se", "Zn", "Te", "Zn", "Te", "Zn", "Se", "Zn", "Se", "Zn", "Te", "Zn", "Te", "Zn", "Se", "Hg", "Se", "Hg", "Se", "Zn", "Te", "Zn", "Se", "Zn", "Te", "Hg", "Te", "Hg", "Se", "Zn", "Te", "Hg", "Se", "Zn", "Te", "Zn", "Te", "Zn", "Se", "Zn", "Se", "Zn", "Te", "Zn", "Te", "Zn", "Se", "Hg", "Se", "Hg", "Se", "Zn", "Te", "Zn", "Se", "Zn", "Te"], "positions_A": [[0.0, -0.0, 1.08], [0.0, 1.527, 3.24], [2.16, 3.054, 3.24], [2.16, 4.582, 1.08], [0.0, -0.0, 5.4], [0.0, 1.527, 7.56], [2.16, 3.054, 7.56], [2.16, 4.582, 5.4], [0.0, -0.0, 9.719], [0.0, 1.527, 11.879], [2.16, 3.054, 11.879], [2.16, 4.582, 9.719], [0.0, -0.0, 14.039], [0.0, 1.527, 16.199], [2.16, 3.054, 16.199], [2.16, 4.582, 14.039], [0.0, 6.109, 1.08], [0.0, 7.636, 3.24], [2.16, 9.164, 3.24], [2.16, 10.691, 1.08], [0.0, 6.109, 5.4], [0.0, 7.636, 7.56], [2.16, 9.164, 7.56], [2.16, 10.691, 5.4], [0.0, 6.109, 9.719], [0.0, 7.636, 11.879], [2.16, 9.164, 11.879], [2.16, 10.691, 9.719], [0.0, 6.109, 14.039], [0.0, 7.636, 16.199], [2.16, 9.164, 16.199], [2.16, 10.691, 14.039], [4.32, -0.0, 1.08], [4.32, 1.527, 3.24], [6.48, 3.054, 3.24], [6.48, 4.582, 1.08], [4.32, -0.0, 5.4], [4.32, 1.527, 7.56], [6.48, 3.054, 7.56], [6.48, 4.582, 5.4], [4.32, -0.0, 9.719], [4.32, 1.527, 11.879], [6.48, 3.054, 11.879], [6.48, 4.582, 9.719], [4.32, -0.0, 14.039], [4.32, 1.527, 16.199], [6.48, 3.054, 16.199], [6.48, 4.582, 14.039], [4.32, 6.109, 1.08], [4.32, 7.636, 3.24], [6.48, 9.164, 3.24], [6.48, 10.691, 1.08], [4.32, 6.109, 5.4], [4.32, 7.636, 7.56], [6.48, 9.164, 7.56], [6.48, 10.691, 5.4], [4.32, 6.109, 9.719], [4.32, 7.636, 11.879], [6.48, 9.164, 11.879], [6.48, 10.691, 9.719], [4.32, 6.109, 14.039], [4.32, 7.636, 16.199], [6.48, 9.164, 16.199], [6.48, 10.691, 14.039], [8.601, 12.042, 18.425], [8.552, 1.581, 20.592], [2.174, 3.217, 20.455], [2.082, 4.801, 18.288], [0.135, 12.003, 22.505], [0.046, 1.414, 24.537], [2.203, 3.168, 24.583], [2.19, 4.909, 22.554], [0.091, 6.228, 18.224], [0.019, 7.671, 20.452], [2.271, 9.119, 20.577], [2.292, 10.506, 18.322], [8.619, 6.119, 22.6], [0.014, 7.64, 24.584], [2.159, 9.051, 24.506], [2.2, 10.625, 22.549], [4.31, 0.004, 18.229], [4.392, 1.495, 20.451], [6.447, 3.19, 20.595], [6.586, 4.648, 18.388], [4.234, 12.122, 22.607], [4.25, 1.373, 24.596], [6.391, 3.0, 24.527], [6.437, 4.787, 22.483], [4.315, 6.271, 18.32], [4.298, 7.705, 20.601], [6.365, 9.046, 20.494], [6.308, 10.477, 18.3], [4.338, 6.179, 22.542], [4.305, 7.716, 24.466], [6.485, 8.952, 24.569], [6.481, 10.648, 22.559], [8.601, 12.042, 26.835], [8.552, 1.581, 29.002], [2.174, 3.217, 28.864], [2.082, 4.801, 26.697], [0.135, 12.003, 30.914], [0.046, 1.414, 32.947], [2.203, 3.168, 32.993], [2.19, 4.909, 30.964], [0.091, 6.228, 26.634], [0.019, 7.671, 28.862], [2.271, 9.119, 28.987], [2.292, 10.506, 26.731], [8.619, 6.119, 31.009], [0.014, 7.64, 32.994], [2.159, 9.051, 32.915], [2.2, 10.625, 30.958], [4.31, 0.004, 26.638], [4.392, 1.495, 28.86], [6.447, 3.19, 29.004], [6.586, 4.648, 26.798], [4.234, 12.122, 31.016], [4.25, 1.373, 33.005], [6.391, 3.0, 32.936], [6.437, 4.787, 30.893], [4.315, 6.271, 26.73], [4.298, 7.705, 29.01], [6.365, 9.046, 28.903], [6.308, 10.477, 26.709], [4.338, 6.179, 30.951], [4.305, 7.716, 32.876], [6.485, 8.952, 32.978], [6.481, 10.648, 30.969]]}, "superlattice_after_relaxing": {"cell_A": [[8.639, 0.0, 0.0], [0.0, 12.218, 0.0], [0.0, 0.0, 34.098]], "symbols": ["Ga", "Sb", "Ga", "Sb", "Ga", "Sb", "Ga", "Sb", "Ga", "Sb", "Ga", "Sb", "Ga", "Sb", "Ga", "Sb", "Ga", "Sb", "Ga", "Sb", "Ga", "Sb", "Ga", "Sb", "Ga", "Sb", "Ga", "Sb", "Ga", "Sb", "Ga", "Sb", "Ga", "Sb", "Ga", "Sb", "Ga", "Sb", "Ga", "Sb", "Ga", "Sb", "Ga", "Sb", "Ga", "Sb", "Ga", "Sb", "Ga", "Sb", "Ga", "Sb", "Ga", "Sb", "Ga", "Sb", "Ga", "Sb", "Ga", "Sb", "Ga", "Sb", "Ga", "Sb", "Hg", "Te", "Hg", "Se", "Zn", "Te", "Hg", "Se", "Zn", "Te", "Zn", "Te", "Zn", "Se", "Zn", "Se", "Zn", "Te", "Zn", "Te", "Zn", "Se", "Hg", "Se", "Hg", "Se", "Zn", "Te", "Zn", "Se", "Zn", "Te", "Hg", "Te", "Hg", "Se", "Zn", "Te", "Hg", "Se", "Zn", "Te", "Zn", "Te", "Zn", "Se", "Zn", "Se", "Zn", "Te", "Zn", "Te", "Zn", "Se", "Hg", "Se", "Hg", "Se", "Zn", "Te", "Zn", "Se", "Zn", "Te"], "positions_A": [[0.001, -0.072, 1.128], [-0.0, 1.637, 3.159], [2.17, 3.164, 3.235], [2.178, 4.776, 1.146], [0.001, 0.154, 5.35], [0.002, 1.66, 7.517], [2.161, 3.182, 7.57], [2.159, 4.678, 5.398], [-0.0, 0.113, 9.65], [-0.004, 1.662, 11.783], [2.164, 3.17, 11.86], [2.164, 4.722, 9.714], [0.008, 0.153, 13.933], [0.016, 1.703, 16.049], [2.188, 3.195, 16.194], [2.16, 4.707, 14.015], [0.003, 6.258, 1.027], [-0.007, 7.783, 3.202], [2.165, 9.296, 3.239], [2.168, 10.653, 0.994], [0.0, 6.209, 5.337], [0.001, 7.755, 7.498], [2.16, 9.291, 7.524], [2.156, 10.839, 5.376], [-0.001, 6.245, 9.675], [-0.006, 7.767, 11.842], [2.154, 9.294, 11.868], [2.159, 10.808, 9.694], [0.005, 6.245, 14.003], [0.007, 7.66, 16.22], [2.12, 9.232, 16.128], [2.151, 10.839, 14.024], [4.316, -0.016, 0.98], [4.323, 1.621, 3.105], [6.473, 3.174, 3.214], [6.462, 4.768, 1.104], [4.319, 0.146, 5.327], [4.317, 1.654, 7.514], [6.479, 3.177, 7.56], [6.481, 4.677, 5.388], [4.32, 0.118, 9.675], [4.321, 1.641, 11.847], [6.473, 3.182, 11.864], [6.475, 4.719, 9.705], [4.31, 0.158, 14.046], [4.298, 1.596, 16.269], [6.444, 3.112, 16.139], [6.478, 4.713, 14.025], [4.317, 6.297, 1.057], [4.324, 7.786, 3.235], [6.472, 9.312, 3.271], [6.469, 10.654, 1.026], [4.32, 6.197, 5.346], [4.319, 7.758, 7.486], [6.48, 9.285, 7.535], [6.483, 10.844, 5.403], [4.32, 6.25, 9.653], [4.321, 7.78, 11.802], [6.479, 9.307, 11.87], [6.479, 10.809, 9.694], [4.314, 6.214, 13.915], [4.305, 7.785, 16.008], [6.512, 9.199, 16.086], [6.487, 10.852, 14.024], [8.62, 12.266, 18.175], [8.559, 1.426, 20.638], [2.168, 3.056, 20.482], [2.101, 4.585, 18.24], [0.132, 11.844, 22.545], [0.04, 1.269, 24.573], [2.186, 3.039, 24.572], [2.193, 4.787, 22.553], [0.09, 6.031, 18.276], [0.034, 7.516, 20.483], [2.273, 8.988, 20.594], [2.258, 10.567, 18.437], [8.621, 5.999, 22.648], [0.013, 7.506, 24.632], [2.162, 8.903, 24.542], [2.203, 10.473, 22.589], [4.345, -0.013, 18.331], [4.406, 1.38, 20.594], [6.478, 3.03, 20.667], [6.572, 4.478, 18.427], [4.236, 11.969, 22.697], [4.25, 1.245, 24.653], [6.393, 2.873, 24.541], [6.445, 4.674, 22.508], [4.333, 6.234, 18.208], [4.296, 7.558, 20.595], [6.372, 8.885, 20.476], [6.384, 10.517, 18.375], [4.34, 6.069, 22.566], [4.307, 7.571, 24.517], [6.483, 8.82, 24.593], [6.478, 10.486, 22.563], [8.6, 11.929, 26.901], [8.545, 1.447, 29.082], [2.164, 3.093, 28.889], [2.075, 4.655, 26.71], [0.096, 11.835, 30.979], [0.016, 1.305, 32.985], [2.219, 3.082, 33.143], [2.185, 4.767, 30.996], [0.089, 6.087, 26.675], [0.022, 7.54, 28.892], [2.268, 8.992, 29.004], [2.287, 10.38, 26.759], [8.621, 5.973, 31.024], [0.004, 7.569, 33.004], [2.156, 9.035, 33.022], [2.193, 10.492, 30.973], [4.307, -0.126, 26.683], [4.387, 1.374, 28.89], [6.441, 3.066, 29.049], [6.588, 4.505, 26.829], [4.233, 11.976, 31.011], [4.285, 1.274, 32.962], [6.391, 3.023, 33.13], [6.438, 4.67, 30.918], [4.311, 6.119, 26.791], [4.289, 7.57, 29.073], [6.363, 8.889, 28.906], [6.311, 10.35, 26.733], [4.329, 6.048, 31.018], [4.313, 7.593, 33.028], [6.484, 8.951, 33.127], [6.453, 10.479, 30.981]]}, "run_times": ["r²SCAN+rVV10 relaxation of a strained layer in VASP, 2 runs (4 to 32 atoms): 118 to 3,830 s each on 16 vCPUs (AMD EPYC).", "r²SCAN and HSE06 levels of a strained layer in VASP, 2 runs (4 to 32 atoms): 167 to 2,706 s each on 16 vCPUs (AMD EPYC, Intel Xeon).", "r²SCAN levels of a strained layer, without and with spin–orbit coupling, in VASP, 2 runs (4 to 32 atoms): 142 to 1,119 s each on 16 vCPUs (AMD EPYC).", "r²SCAN relaxation of the superlattice in VASP (128 atoms): 4,678 s on 60 vCPUs (AMD EPYC)."]}